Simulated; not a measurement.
{"material": "amorphous Hf₄₆Al₄₄La₅Si₅ oxynitride with 5% N", "nominal_atomic_percent": {"Al": 16.22, "Hf": 16.96, "La": 1.84, "N": 3.16, "O": 59.97, "Si": 1.84}, "how_its_cells_were_made": "The learned potential PET-MAD-S 1.6 cooled 6 melts of about 100 atoms (starting temperature 4100 to 4400 K) at 89 to 96 K/ps, with its pressure corrected to DFT's, to 45% of their starting temperature, and then to 300 K in a few ps. VASP, in r²SCAN+rVV10 without spin, then relaxed each glass's atoms and volume at 0 K. Springs kept the hot anions from pairing. So fast a quench leaves more disorder than a real glass has, and the composition may really crystallise or unmix.", "cell": "Number 2 of 6. One cell's values scatter about the glass's.", "atoms_in_the_cell": {"Al": 15, "Hf": 17, "La": 2, "N": 3, "O": 59, "Si": 2}, "structure": {"method": "A learned potential's quench, last relaxed in r²SCAN+rVV10 by our DFT code.", "cubic_cell_side_angstrom": 10.456, "positions_angstrom": {"Al": [[4.15, 8.83, 5.55], [4.59, 4.07, 3.86], [4.83, 0.71, 10.24], [0.72, 8.19, 4.56], [7.68, 6.69, 6.88], [4.21, 1.07, 3.77], [3.11, 5.02, 9.04], [5.65, 6.73, 4.05], [5.46, 5.25, 7.02], [6.04, 3.15, 8.9], [8.0, 3.35, 6.96], [7.86, 4.98, 4.63], [8.81, 4.96, 9.27], [2.0, 7.93, 7.84], [6.12, 9.35, 2.19]], "Hf": [[0.39, 5.02, 3.78], [7.66, 8.83, 4.81], [2.61, 3.17, 1.65], [7.76, 1.5, 4.15], [9.44, 9.97, 7.3], [7.64, 6.32, 1.47], [1.74, 0.78, 10.08], [5.45, 0.78, 6.7], [9.68, 9.79, 2.25], [2.13, 0.32, 6.91], [0.34, 5.71, 6.9], [1.17, 1.17, 4.08], [10.1, 7.64, 10.21], [2.42, 6.23, 1.75], [7.74, 0.25, 9.87], [2.74, 9.35, 1.85], [2.86, 3.48, 6.24]], "La": [[5.03, 8.06, 9.36], [9.52, 3.21, 1.41]], "N": [[6.16, 2.06, 10.37], [1.78, 4.21, 8.01], [9.17, 5.94, 0.24]], "O": [[10.02, 3.65, 9.58], [7.5, 10.08, 3.1], [0.92, 3.02, 3.33], [4.42, 4.71, 5.71], [5.81, 9.36, 5.82], [8.8, 5.05, 3.04], [8.48, 8.31, 6.67], [6.89, 4.42, 1.0], [1.25, 9.6, 8.41], [0.52, 10.16, 5.83], [6.04, 6.81, 7.58], [1.52, 2.0, 5.84], [1.08, 2.3, 0.68], [1.18, 7.52, 6.18], [1.23, 6.81, 3.49], [1.52, 4.76, 5.45], [2.68, 1.14, 2.64], [5.61, 0.05, 8.63], [8.96, 6.02, 7.89], [3.33, 8.99, 7.13], [9.52, 5.67, 5.32], [7.56, 3.94, 8.7], [3.41, 9.93, 10.43], [7.35, 2.37, 2.4], [8.55, 1.04, 8.22], [6.42, 2.41, 7.25], [3.43, 1.91, 10.44], [3.26, 4.83, 2.98], [5.8, 1.34, 4.66], [8.19, 3.18, 5.1], [1.3, 9.49, 3.41], [4.2, 7.41, 4.64], [7.15, 6.86, 5.09], [8.17, 0.21, 5.73], [3.08, 4.82, 0.32], [6.1, 5.05, 3.71], [6.52, 7.77, 2.91], [7.12, 4.88, 6.39], [0.86, 10.11, 0.99], [8.91, 0.72, 0.85], [6.1, 9.87, 0.53], [3.38, 0.0, 5.11], [4.61, 10.07, 2.75], [0.69, 6.96, 8.59], [3.65, 2.66, 4.48], [8.83, 8.25, 1.35], [9.83, 3.54, 7.12], [0.95, 1.61, 8.36], [3.81, 7.7, 1.71], [4.84, 2.96, 2.24], [6.38, 7.0, 0.2], [9.5, 8.54, 4.04], [9.72, 1.04, 3.45], [8.91, 9.13, 9.19], [1.34, 7.7, 0.84], [4.73, 4.33, 8.4], [3.71, 1.66, 7.24], [3.22, 6.72, 8.52], [0.94, 4.8, 1.75]], "Si": [[0.44, 3.18, 8.31], [6.25, 2.99, 1.37]]}}, "density": {"method": "The volume that VASP's r²SCAN+rVV10 gave after the learned potential's quench.", "known_error": "It was 4% from the measured density (root mean square) in 45 oxide glasses and dense films.", "g_per_cm3": 6.91}, "thermal_conductivity": {"method": "Calculated by the harmonic theory of Allen and Feldman, in r²SCAN+rVV10 without spin, by our plane-wave PAW DFT code. That relaxed the cell's atoms again at its volume, to 0.003 eV/Å, and found its force constants by perturbation theory, at 500 eV and Γ. They were interpolated to 4×4×4 wavevectors, with the long-ranged forces of the Born charges. A mode's diffusivity sums its couplings to the others by the heat flux, and we gave that sum's delta function a Gaussian's standard deviation of 1.3 meV, which is four spacings of the lower half of the modes. The modes have Bose–Einstein statistics, and the structure is frozen at every temperature. Anharmonicity, the long free paths of sound waves, any electrons' heat and a film's interfaces are left out.", "known_error": "It usually reads low, and it failed its check on films. For about 55 bulk oxide glasses at room temperature, it gave a median 0.8 of the measured value, and 0.65 to 1.1 for eight in ten. About a quarter of those were measured as diffusivities, which we multiplied by our own heat capacities. For 19 oxide and nitride films the median was 0.8 too, but that range was 0.5 to 1.6, and it predicted the changes between one laboratory's films no better than assuming none. In–Zn and In–Ga–Zn oxides read 0.45 to 0.75, and no oxide of Hf or Zr could be checked. Other temperatures are nearly unchecked, and the cold values can be much lower still, as Si₃N₄'s was at 100 K.", "at_300_k_w_per_m_k": 0.867, "along_x_y_and_z_at_300_k_w_per_m_k": [0.89, 0.859, 0.851], "by_temperature_w_per_m_k": {"100 K": 0.38, "150 K": 0.554, "200 K": 0.69, "250 K": 0.792, "300 K": 0.867, "400 K": 0.963, "500 K": 1.02, "600 K": 1.05}}, "dielectric_response": {"method": "Perturbation theory in r²SCAN+rVV10 by our DFT code, on a shifted 2×2×2 mesh, with the ions' part from the harmonic modes at Γ. One soft mode can dominate that part in a cell.", "known_error": "These weren't themselves checked against measurements. In 356 oxide cells both constants were a median 2% above those of a method in VASP, whose static constant erred by about 25% against measured oxides. That one was 1.6 to 1.8 times too high for five of nine films with much La or Zr, and only 0.4 to 0.6 of the four highest measured constants, those of Nb₂O₅, SrTa₂O₆, LaLuO₃ and a bismuth borate.", "electronic_dielectric_constant": 3.86, "static_dielectric_constant": 17.0, "mean_born_charges_e": {"Al": 2.99, "Hf": 4.74, "La": 4.3, "N": -2.53, "O": -2.26, "Si": 3.43}}, "run_times": ["r²SCAN+rVV10 relaxation, perturbation theory with a field and Allen–Feldman sums in our DFT code (98 atoms): 529 s on 16 vCPUs (AMD EPYC)."]}